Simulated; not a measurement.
{"formula": "BaPdZn2Ga", "space_group": "Imm2", "property": "orbital make-up of the electronic states", "method": {"name": "r²SCAN, with Löwdin's projections of the states", "program": "our DFT code", "known_error": "In our tests on 61 crystals, our DFT code and VASP agreed within 0.05 eV on a centre and 1 point on a share nine times in ten, but another choice of orbitals often changes a share by 10 to 60% of itself, and typically moves a centre by 0.1 eV, or by 0.3 for an early metal's d and 0.7 for a metal's p."}, "notes": ["Our DFT code projects the states on free atoms' orbitals, made orthogonal by Löwdin's method, and our own script averages over energy, so counts and shares are approximate.", "A shell's centre is the mean energy of the middle 80% of its filled states, over all its element's atoms, and its marks are the means around their 10% and 90% points. Its count includes its share of the bonds, so a formally empty shell has one too.", "In our tests against measurement (in arXiv:1505.05245 and arXiv:2007.11150), r²SCAN put the d states of Zn and Cd 1.6 to 3.2 eV too high.", "Energies are from the Fermi level, and states are counted down to −12 eV, or −17 for Ba 5p, Zn 3d, Ga 4s and Ga 4p. A shell may have gaps between its marks, so its centre is a mean and needn't be a level. Weight in a distant band can pull a mark far out, and the centre too.", "Densities of states are of both spins, and are converged to about 5%, except beside narrow peaks and in dips. Those at the Fermi level are averaged over about 0.1 eV, so beside a steep edge they take in its tail.", "The rest of the states lies in shells that aren't named, such as most elements' outer s, or in no orbital, as between the atoms. Most metals' empty p shells aren't projected on, so their neighbours' counts and shares take in part of that weight.", "The empty d shell of Ba is projected on for the shares, and not for the counts.", "The d shell of Ba is wide enough to take in part of the neighbours' states, so its weight at the Fermi level can be too high.", "These states are calculated without spin–orbit coupling, which would split Ba 5p."], "values": {"filled_shells": {"Ba 5p": {"electrons_per_atom": 6.0, "centre_eV": -13.48, "lower_mark_eV": -13.6, "upper_mark_eV": -12.9}, "Pd 4d": {"electrons_per_atom": 9.5, "centre_eV": -2.93, "lower_mark_eV": -4.1, "upper_mark_eV": -1.8}, "Zn 3d": {"electrons_per_atom": 10.0, "centre_eV": -7.3, "lower_mark_eV": -7.6, "upper_mark_eV": -6.9}, "Ga 4s": {"electrons_per_atom": 1.6, "centre_eV": -6.13, "lower_mark_eV": -8.0, "upper_mark_eV": -1.6}, "Ga 4p": {"electrons_per_atom": 2.9, "centre_eV": -2.15, "lower_mark_eV": -6.2, "upper_mark_eV": -0.3}}, "states_at_the_fermi_level_per_eV_per_atom": 0.42, "mean_states_per_eV_per_atom_in_ranges_from_the_fermi_level": {"−1.5 to 0 eV": 0.45, "−0.3 to 0 eV": 0.51, "0 to 0.3 eV": 0.38, "0 to 1.5 eV": 0.46}, "shares_at_the_fermi_level_percent": {"Ga 4p": 34, "Ba 5d": 24, "Pd 4d": 10, "Ga 4s": 3, "Zn 3d": 1, "the rest": 29}, "states_at_the_fermi_level_per_eV_per_atom_of_its_element": {"Ba 5d": 0.51, "Pd 4d": 0.21, "Zn 3d": 0.008, "Ga 4s": 0.058, "Ga 4p": 0.71}}, "structure": {"cell": {"a": 4.535, "b": 4.524, "c": 10.584}, "sites": [["Ba", "2a", 0, 0, 0], ["Pd", "2b", 0, 0.5, 0.2472], ["Zn", "2a", 0, 0, 0.3642], ["Zn", "2b", 0, 0.5, 0.7489], ["Ga", "2a", 0, 0, 0.6369]], "relaxed_in": "r²SCAN", "starting_structure": "a calculated one from the Alexandria database"}, "ground_state": {"method": "r²SCAN", "program": "our DFT code", "energy_above_hull_meV_per_atom": 70, "magnetic_order": "none"}, "notes_on_the_results": {"notes": ["Within 1.5 eV of the Fermi level the density of states, per eV and atom and averaged over about 0.1 eV, is highest (0.77) at +0.75 eV. It stays above half of that from +0.33 to +1.18 eV. Within 1.5 eV of the Fermi level it is lowest (0.29) at −1.10 eV."]}, "run_times": {"this_property": ["Our DFT code, r²SCAN single point with density of states, 2 runs (5 atoms, 9×9×9 k-mesh, 16×16×16 k-mesh for the density of states): 29 to 34 s each on 16 vCPUs (AMD EPYC).", "Of these, the runs added for the analysis of the shells (methods run: r²SCAN) used 9.1 vCPU-minutes.", "Of these, the runs added for the analysis of the Fermi level (methods run: r²SCAN) used 7.7 vCPU-minutes.", "A calculation may also rest on runs that weren't added for it."]}}